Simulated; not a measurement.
{"formula": "CsOsC3O3Cl3", "space_group": "P2_1/c", "property": "electric field gradients and quadrupole couplings", "method": {"name": "r²SCAN", "program": "dft", "known_error": "These runs use's own PAW data, which differ from the ground state's."}, "notes": ["The gradients are for atoms at rest. Vzz is the tensor's principal value of largest size. A coupling is the size of eQVzz/h, for the isotope's tabulated quadrupole moment Q (Stone, IAEA, INDC(NDS)-0833, 2021). A site's number counts its element's sites in the structure's order.", "Spin–orbit coupling is left out, which can move the gradients at and beside Os. In our tests it moved some heavy elements' by next to nothing, and Bi's in Bi₂Se₃ by over half.", "We haven't compared a gradient at Os with measurement, so the known error doesn't cover it.", "The remaining notes are on the crystal's structure and ground state.", "The gap in r²SCAN is typically 20 to 30% too narrow, by our tests.", "With spin–orbit coupling a gap in r²SCAN is usually too narrow, so it needn't be nearer the real one than the gap without."], "caution": "The crystal's structure or ground state is in some doubt; see the notes after the results.", "values": {"sites": {"Cs": {"Vzz_1e21_V_per_m2": 4.36, "asymmetry": 0.78, "isotope": "133Cs", "quadrupole_coupling_size_MHz": 0.362, "highest_NQR_line_MHz": 0.072}, "Os": {"Vzz_1e21_V_per_m2": 6.67, "asymmetry": 0.24, "Vzz_axis": "at 53° to its shortest bond (to C)", "isotope": "189Os", "quadrupole_coupling_size_MHz": 139, "highest_NQR_line_MHz": 70.0}, "C1": {"Vzz_1e21_V_per_m2": -6.67, "asymmetry": 0.01}, "C2": {"Vzz_1e21_V_per_m2": -6.67, "asymmetry": 0.0}, "C3": {"Vzz_1e21_V_per_m2": -6.68, "asymmetry": 0.01}, "O1": {"Vzz_1e21_V_per_m2": -1.19, "asymmetry": 0.43, "isotope": "17O", "quadrupole_coupling_size_MHz": 0.737, "highest_NQR_line_MHz": 0.214}, "O2": {"Vzz_1e21_V_per_m2": -1.12, "asymmetry": 0.37, "isotope": "17O", "quadrupole_coupling_size_MHz": 0.695, "highest_NQR_line_MHz": 0.203}, "O3": {"Vzz_1e21_V_per_m2": -1.23, "asymmetry": 0.07, "isotope": "17O", "quadrupole_coupling_size_MHz": 0.76, "highest_NQR_line_MHz": 0.228}, "Cl1": {"Vzz_1e21_V_per_m2": 17.3, "asymmetry": 0.13, "isotope": "35Cl", "quadrupole_coupling_size_MHz": 34.1, "highest_NQR_line_MHz": 17.1}, "Cl2": {"Vzz_1e21_V_per_m2": 17.6, "asymmetry": 0.03, "isotope": "35Cl", "quadrupole_coupling_size_MHz": 34.8, "highest_NQR_line_MHz": 17.4}, "Cl3": {"Vzz_1e21_V_per_m2": 17.5, "asymmetry": 0.0, "isotope": "35Cl", "quadrupole_coupling_size_MHz": 34.5, "highest_NQR_line_MHz": 17.2}}}, "structure": {"cell": {"a": 9.991, "b": 9.398, "c": 11.147, "beta": 90.22}, "sites": [["Cs", "4e", 0.1215, 0.2495, 0.043], ["Os", "4e", 0.2943, 0.6193, 0.7885], ["C", "4e", 0.2739, 0.6813, 0.2909], ["C", "4e", 0.3696, 0.622, 0.6339], ["C", "4e", 0.4635, 0.6275, 0.8632], ["O", "4e", 0.2625, 0.5604, 0.2954], ["O", "4e", 0.4166, 0.6208, 0.5406], ["O", "4e", 0.4351, 0.1276, 0.5894], ["Cl", "4e", 0.0694, 0.5873, 0.7046], ["Cl", "4e", 0.1932, 0.6066, 0.9872], ["Cl", "4e", 0.3154, 0.1404, 0.2917]], "relaxed_in": "r²SCAN", "starting_structure": "a measured one from the Crystallography Open Database"}, "ground_state": {"method": "r²SCAN", "program": "dft", "energy_above_hull_meV_per_atom": 6, "magnetic_order": "none"}, "notes_on_the_results": {"notes": ["By Löwdin's projections in the DFT code, Os's d orbitals hold 6.64 electrons, and dxy + dx²−y² − (dxz + dyz)/2 − dz² is +0.05, with z along the axis of Vzz. These counts move charge from anions to cations, so they compare only between sites with like neighbours, and to about 0.03 electron. A positive imbalance makes Vzz more positive, but uneven p orbitals, which aren't counted, often outweigh it.", "The remaining notes are on the crystal's structure and ground state.", "The ground state's band edges weren't searched for again with spin–orbit coupling, so its gap with that may be too wide."]}, "run_times": {"this_property": ["r²SCAN single point with electric field gradients (44 atoms, 48 k-points): 2.6 min on 4 vCPUs (Intel Xeon).", "r²SCAN single point (44 atoms, 48 k-points): 47 s on 16 vCPUs (AMD EPYC).", "Together these used 23 vCPU-minutes."]}}